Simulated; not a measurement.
{"material": "amorphous SiO₂/largely crystalline HfO₂ with an oxide layer of 75% Ca and 25% P", "family": "dipole layers between amorphous silica and largely crystalline hafnia", "design": {"dopant": "P", "codopant": "Ca", "share": 75}, "added_cations_1e14_per_cm2": {"Ca": 5.44, "P": 1.81}, "method": "Learned potentials made this structure. NEP89 quenched the two films, and PET-MAD relaxed them, and then, with every mass set to 25 u, melted the middle of the stack at 5000 K, held it at 3200 K for 4.5 ps, cooled it to 1400 K in 9 ps and then to 100 K, and relaxed it. r²SCAN at 500 eV (PAW, Γ point, dipole correction) then relaxed it for up to 12 steps, towards 0.12 eV/Å. Atoms tagged 0 stayed where the potentials put them, and those tagged 2 moved as one body. The undoped stacks' and crystalline oxides' values were calculated beforehand in the DFT code, with the same PAW files. A threshold shift is the vacuum step of a blank, which is the same stack with a layer of HfO₂, less this stack's. In trials with P alone, no chain of bonds joined the silica to the hafnia in 3 of 16 cells. The shift of such a cell is that of two separate faces with the oxide between them, and not of a bonded gate stack.", "check_against_measurements": "This method missed its check: for six elements, differences between mean shifts were 0.32 V off, where 0.25 was allowed and predicting no change gives 0.44. That supports a large change's direction, and not its size. The other quantities are unchecked. No measured shift was compared for Ca. No measured shift was compared for P.", "limits": "There is no silicon channel, gate metal or fixed charge, and the layer was put at the interface by hand. The potentials have no explicit long-range electrostatics. PET-MAD's energies favour large dipoles more than r²SCAN's do, so it probably exaggerates differences between layers. The slab's free faces can set its gap. The melt's height is fixed by an assumed volume for each oxide, which the added thickness mostly repeats.", "note": "This is one small glass. Its step scatters from glass to glass by 0.6 to 1.2 V, depending on the layer, so only the mean of many is a prediction. A state's shares are as the DFT code divides it among the atoms, and another division would give other shares.", "zero_of_the_shifts": "The blank only adds HfO₂ to HfO₂, which should shift nothing, yet its vacuum step lies 0.26 ± 0.05 V from that of the stack with no layer, for an unknown cause. So the zero of these shifts is unsure by about that much, and those from the blank were mostly more negative than the measured ones.", "threshold_shift_of_all_cells_V": {"mean": -0.69, "standard_error": 0.088, "cells": 128, "mean_from_the_stack_with_no_layer": -0.425}, "r2SCAN": {"vacuum_step_hafnia_less_silica_eV": -0.435, "slab_gap_eV": 4.274, "highest_filled_state_shares": {"O": 0.94, "Si": 0.03, "Hf": 0.01, "Ca": 0.01, "P": 0.0}, "lowest_empty_state_shares": {"O": 0.68, "Si": 0.18, "Hf": 0.07, "Ca": 0.06, "P": 0.0}, "threshold_shift_V": -0.71, "largest_force_left_eV_per_angstrom": 0.076, "dopants": {"Ca": {"effective_coordination_number": 4.58, "oxygen_bond_angstrom": 2.326, "share_of_its_oxygens_on_Si": 0.32, "share_of_its_oxygens_on_Hf": 0.6}, "P": {"effective_coordination_number": 3.84, "oxygen_bond_angstrom": 1.54, "share_of_its_oxygens_on_Si": 0.14, "share_of_its_oxygens_on_Hf": 0.29}}, "Si_O_Si_bridges": 44, "oxygens_on_one_Si": 8, "O_O_bonds": 0}, "structure_from_the_learned_potentials": {"cell_angstrom": [10.5, 10.5, 29.0], "elements": "O O O O O O O O O Si O O Si Si O Si Si Si O O O O O O O Si O O O O O Si O O O O O O O O O O Si Si Si O Si O O O Si O O O Si Si O O Si Si Si O Si O Si Si O O Si O Si Si O Hf O O Hf Hf Hf O O Hf Hf O O O O Hf O O O O Hf Hf Hf Hf Hf O O O O Hf Hf O O O Hf O Hf O O O Hf Hf O O Hf O O Hf O Hf O O O Hf Hf O O O O O O Hf O O O O O O O O O O Ca O P Ca O Ca P Ca O O O Ca O O O O Ca O O", "tags": "0110111011010100010100100010011100100001110011011111110100010000010011112111221212211112112211111122211222221222112122222212122111112212221211111111111111111111111", "positions_angstrom": [[2.528, 2.356, 7.764], [1.013, 1.581, 12.695], [9.847, 0.471, 10.648], [9.384, 2.866, 5.491], [5.217, 8.281, 18.887], [9.968, 4.564, 13.446], [9.523, 2.809, 11.575], [5.701, 1.542, 8.149], [3.247, 10.291, 13.191], [2.573, 8.715, 9.32], [9.777, 0.232, 5.761], [2.961, 8.033, 10.738], [1.121, 2.605, 8.538], [0.199, 1.732, 11.342], [4.651, 5.591, 5.221], [5.046, 5.304, 8.376], [5.757, 1.38, 6.536], [10.252, 9.739, 9.652], [10.267, 6.33, 7.577], [7.607, 4.444, 11.778], [6.161, 8.542, 7.879], [0.676, 4.146, 8.381], [6.042, 4.541, 9.471], [8.3, 8.687, 6.209], [2.06, 7.514, 8.362], [2.782, 2.344, 6.145], [0.459, 6.543, 14.916], [6.246, 7.569, 5.436], [6.214, 5.723, 7.344], [9.753, 8.468, 10.566], [1.36, 9.776, 9.428], [8.807, 3.759, 12.65], [2.756, 3.814, 5.457], [6.211, 10.37, 6.062], [2.772, 7.727, 13.761], [10.495, 1.789, 7.696], [9.468, 9.701, 8.215], [2.093, 6.323, 6.052], [4.251, 1.66, 5.923], [3.961, 9.472, 8.872], [1.204, 2.207, 10.11], [6.486, 10.425, 9.788], [6.706, 8.83, 6.382], [8.045, 3.649, 6.078], [2.163, 9.249, 13.62], [1.435, 9.483, 15.09], [3.29, 5.213, 6.04], [4.406, 6.41, 9.37], [2.208, 5.251, 13.411], [5.616, 8.25, 10.592], [3.487, 6.308, 13.501], [4.345, 6.295, 12.098], [4.862, 1.844, 10.662], [0.257, 6.645, 12.238], [1.117, 7.121, 7.091], [7.487, 4.13, 10.151], [1.428, 1.684, 5.496], [7.371, 4.934, 5.249], [9.78, 4.975, 8.343], [0.618, 5.733, 13.543], [6.162, 5.963, 5.738], [6.855, 2.518, 6.101], [9.676, 9.382, 6.645], [8.59, 4.231, 7.518], [10.389, 1.69, 6.065], [5.537, 9.207, 9.219], [3.717, 4.89, 7.57], [0.492, 8.458, 6.399], [4.346, 7.179, 10.774], [8.876, 4.983, 9.717], [6.06, 1.587, 9.712], [10.209, 8.159, 12.159], [3.491, 9.059, 23.779], [1.345, 7.638, 16.352], [2.148, 1.092, 17.8], [1.211, 3.293, 16.397], [1.742, 2.658, 23.348], [1.743, 7.907, 23.346], [3.055, 2.847, 17.234], [6.994, 6.618, 23.715], [10.358, 7.718, 20.041], [3.491, 5.243, 22.248], [5.242, 7.906, 23.347], [5.433, 0.401, 17.977], [3.403, 7.908, 16.596], [0.073, 0.173, 19.968], [6.969, 5.554, 20.114], [10.496, 10.493, 22.248], [10.1, 8.496, 16.795], [1.987, 3.466, 18.878], [10.49, 3.808, 23.772], [5.241, 9.373, 21.959], [1.634, 1.645, 19.694], [5.341, 1.522, 19.645], [5.24, 6.46, 19.58], [1.556, 6.671, 19.536], [8.808, 6.331, 19.618], [8.179, 8.071, 18.884], [10.493, 6.619, 23.715], [3.494, 1.368, 23.721], [1.743, 4.122, 21.957], [6.808, 9.484, 18.265], [5.134, 7.134, 16.288], [8.745, 9.377, 21.955], [1.745, 1.396, 21.767], [8.746, 6.648, 21.761], [8.742, 2.656, 23.341], [10.493, 9.06, 23.772], [8.701, 1.6, 19.379], [6.99, 3.807, 23.768], [5.239, 1.394, 21.761], [6.994, 1.367, 23.712], [10.061, 9.13, 18.692], [0.054, 3.979, 18.038], [5.242, 6.645, 21.763], [10.359, 2.682, 19.742], [5.241, 2.657, 23.342], [8.742, 4.125, 21.954], [8.748, 1.397, 21.759], [10.492, 5.242, 22.246], [1.745, 6.644, 21.763], [6.993, 10.491, 22.246], [8.606, 10.498, 18.036], [3.492, 3.81, 23.774], [1.208, 5.982, 17.676], [6.992, 5.242, 22.246], [3.492, 10.492, 22.252], [8.9, 5.267, 17.969], [7.036, 2.656, 19.56], [6.606, 8.522, 16.35], [4.49, 2.973, 18.665], [3.459, 0.494, 20.115], [1.745, 9.371, 21.955], [8.744, 7.909, 23.343], [6.976, 0.079, 20.105], [3.492, 6.617, 23.718], [10.493, 1.368, 23.718], [5.24, 4.124, 21.952], [0.09, 5.276, 20.05], [6.993, 9.058, 23.772], [5.539, 5.818, 17.687], [9.004, 2.685, 17.663], [3.797, 1.534, 15.636], [1.615, 8.475, 18.444], [0.791, 1.338, 15.081], [3.417, 5.857, 20.022], [4.938, 2.434, 15.093], [3.465, 9.76, 18.032], [7.122, 0.651, 13.149], [3.394, 1.715, 12.232], [7.63, 1.484, 14.291], [8.635, 8.991, 15.226], [0.91, 9.161, 12.534], [4.814, 2.769, 13.65], [8.058, 2.929, 13.868], [7.593, 9.645, 11.647], [4.943, 3.584, 16.112], [6.434, 1.739, 15.333], [8.805, 0.828, 15.003], [7.419, 2.498, 9.922], [6.937, 3.897, 17.676], [4.594, 6.129, 14.66], [8.881, 8.454, 13.028]]}, "structure_after_r2SCAN": {"cell_angstrom": [10.5, 10.5, 29.0], "elements": "O O O O O O O O O Si O O Si Si O Si Si Si O O O O O O O Si O O O O O Si O O O O O O O O O O Si Si Si O Si O O O Si O O O Si Si O O Si Si Si O Si O Si Si O O Si O Si Si O Hf O O Hf Hf Hf O O Hf Hf O O O O Hf O O O O Hf Hf Hf Hf Hf O O O O Hf Hf O O O Hf O Hf O O O Hf Hf O O Hf O O Hf O Hf O O O Hf Hf O O O O O O Hf O O O O O O O O O O Ca O P Ca O Ca P Ca O O O Ca O O O O Ca O O", "tags": "0110111011010100010100100010011100100001110011011111110100010000010011112111221212211112112211111122211222221222112122222212122111112212221211111111111111111111111", "positions_angstrom": [[2.528, 2.356, 7.764], [0.987, 1.495, 12.671], [9.838, 0.429, 10.629], [9.384, 2.866, 5.491], [5.129, 8.161, 18.675], [9.951, 4.487, 13.389], [9.503, 2.76, 11.524], [5.701, 1.542, 8.149], [3.305, 10.129, 12.973], [2.572, 8.72, 9.312], [9.777, 0.232, 5.761], [2.961, 8.021, 10.715], [1.121, 2.605, 8.538], [0.182, 1.685, 11.322], [4.651, 5.591, 5.221], [5.046, 5.304, 8.376], [5.757, 1.38, 6.536], [10.256, 9.71, 9.641], [10.267, 6.33, 7.577], [7.597, 4.422, 11.766], [6.161, 8.542, 7.879], [0.676, 4.146, 8.381], [6.028, 4.554, 9.479], [8.3, 8.687, 6.209], [2.06, 7.514, 8.362], [2.782, 2.344, 6.145], [0.434, 6.503, 14.737], [6.246, 7.569, 5.436], [6.214, 5.723, 7.344], [9.762, 8.407, 10.492], [1.363, 9.78, 9.408], [8.785, 3.691, 12.611], [2.756, 3.814, 5.457], [6.211, 10.37, 6.062], [2.776, 7.616, 13.635], [10.495, 1.789, 7.696], [9.468, 9.701, 8.215], [2.093, 6.323, 6.052], [4.251, 1.66, 5.923], [3.953, 9.483, 8.853], [1.195, 2.184, 10.1], [6.474, 10.424, 9.784], [6.706, 8.83, 6.382], [8.045, 3.649, 6.078], [2.198, 9.155, 13.498], [1.518, 9.424, 14.976], [3.29, 5.213, 6.04], [4.417, 6.454, 9.306], [2.19, 5.141, 13.276], [5.609, 8.244, 10.568], [3.471, 6.19, 13.385], [4.35, 6.208, 11.994], [4.834, 1.855, 10.625], [0.25, 6.524, 12.075], [1.117, 7.121, 7.091], [7.475, 4.127, 10.142], [1.428, 1.684, 5.496], [7.371, 4.934, 5.249], [9.78, 4.975, 8.343], [0.608, 5.642, 13.405], [6.162, 5.963, 5.738], [6.855, 2.518, 6.101], [9.676, 9.382, 6.645], [8.59, 4.231, 7.518], [10.389, 1.69, 6.065], [5.524, 9.216, 9.207], [3.717, 4.89, 7.57], [0.492, 8.458, 6.399], [4.341, 7.169, 10.733], [8.863, 4.987, 9.707], [6.053, 1.584, 9.714], [10.213, 8.049, 12.075], [3.38, 8.945, 23.571], [1.308, 7.549, 16.208], [2.032, 1.006, 17.566], [1.13, 3.227, 16.215], [1.631, 2.544, 23.14], [1.632, 7.793, 23.138], [2.966, 2.778, 17.045], [6.883, 6.504, 23.507], [10.253, 7.604, 19.845], [3.38, 5.129, 22.04], [5.132, 7.792, 23.139], [5.338, 0.298, 17.763], [3.355, 7.781, 16.44], [-0.027, 0.07, 19.765], [6.868, 5.45, 19.908], [10.385, 10.379, 22.04], [10.076, 8.452, 16.596], [1.894, 3.364, 18.691], [10.379, 3.695, 23.564], [5.13, 9.259, 21.751], [1.542, 1.541, 19.49], [5.239, 1.406, 19.442], [5.136, 6.351, 19.392], [1.459, 6.562, 19.353], [8.701, 6.233, 19.416], [8.096, 7.96, 18.648], [10.382, 6.505, 23.507], [3.383, 1.255, 23.513], [1.632, 4.008, 21.749], [6.714, 9.385, 18.078], [5.083, 7.023, 16.144], [8.634, 9.263, 21.747], [1.634, 1.282, 21.559], [8.635, 6.534, 21.553], [8.631, 2.542, 23.133], [10.382, 8.946, 23.565], [8.616, 1.487, 19.171], [6.879, 3.693, 23.56], [5.128, 1.28, 21.553], [6.883, 1.253, 23.504], [9.972, 9.024, 18.508], [-0.045, 3.886, 17.858], [5.131, 6.531, 21.555], [10.26, 2.575, 19.544], [5.13, 2.543, 23.134], [8.631, 4.012, 21.746], [8.637, 1.283, 21.551], [10.381, 5.128, 22.038], [1.634, 6.53, 21.555], [6.882, 10.377, 22.038], [8.516, 10.387, 17.83], [3.382, 3.696, 23.566], [1.131, 5.88, 17.482], [6.88, 5.128, 22.038], [3.382, 10.378, 22.044], [8.814, 5.175, 17.762], [6.942, 2.525, 19.338], [6.53, 8.418, 16.161], [4.36, 2.857, 18.51], [3.35, 0.378, 19.895], [1.634, 9.257, 21.747], [8.633, 7.795, 23.135], [6.869, -0.049, 19.899], [3.381, 6.504, 23.51], [10.382, 1.254, 23.51], [5.129, 4.01, 21.744], [-0.014, 5.164, 19.834], [6.882, 8.944, 23.564], [5.46, 5.688, 17.515], [8.93, 2.571, 17.453], [3.705, 1.471, 15.408], [1.542, 8.368, 18.282], [0.69, 1.211, 15.073], [3.314, 5.746, 19.812], [4.879, 2.359, 14.931], [3.365, 9.677, 17.807], [7.083, 0.618, 12.958], [3.351, 1.633, 12.179], [7.566, 1.384, 14.155], [8.538, 8.846, 15.112], [0.905, 9.049, 12.459], [4.807, 2.749, 13.501], [8.035, 2.838, 13.805], [7.55, 9.488, 11.591], [4.884, 3.478, 15.977], [6.353, 1.62, 15.173], [8.708, 0.68, 14.866], [7.407, 2.502, 9.894], [6.874, 3.796, 17.489], [4.57, 5.978, 14.538], [8.875, 8.32, 12.931]]}, "run_times": ["melt and quench of 2 cells with the learned potential PET-MAD, 64 runs (163 atoms): 2,156 to 5,299 s each on 4 vCPUs (AMD EPYC, Intel Xeon).", "r²SCAN relaxation, 128 runs (163 atoms): 114 to 1,486 s each on 16 vCPUs (AMD EPYC, Intel Xeon).", "HSE06 single point, 4 runs (163 atoms): 415 to 686 s each on 16 vCPUs (AMD EPYC, Intel Xeon)."]}